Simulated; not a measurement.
{"formula": "C8H8Br2CoN4", "space_group": "I4_122", "property": "piezoelectric response", "method": {"name": "r²SCAN+rVV10, from the Berry phases and stresses of strained cells, the Born charges and the vibrations at Γ, at 0 K, with those charges from Berry phases, and with the electronic permittivity in HSE06, in its magnetic order", "program": "dft", "known_error": "In our tests of r²SCAN on three crystals like wurtzite, d₃₃ was 2 to 20% from the measured one, and a soft crystal's coefficients, or those whose electrons' and atoms' parts largely cancel, can be much further off; none of those tests was on a magnet."}, "notes": ["Perturbation theory here doesn't take r²SCAN with spin, so the electronic permittivity, on which k² and g rest in part, is HSE06's. In our tests HSE06's electronic permittivity was 5% below the measured one in MnO, and 7 to 25% below PBEsol+U's in four oxides. The H nuclei's zero-point motion is left out, and can change the response greatly where a hydrogen bond is short or a group of atoms turns easily.", "The coefficients are the independent ones of one domain, in Voigt's notation, with x along a and y in the plane of a and b. e is for a held strain, and d for a free crystal. Both change sign in the inverted crystal.", "The remaining notes are on the crystal's structure and ground state.", "Without a U, the gap in r²SCAN+rVV10 of a compound with moments on an open d shell can be several times too narrow.", "r²SCAN+rVV10 can choose the wrong magnetic order, or give one to a crystal that really has none."], "caution": "Some of these results are doubtful; see the notes after them.", "structure": {"cell": {"a": 7.478, "c": 19.612}, "sites": [["Co", "4a", 0, 0, 0], ["C", "8f", 0.583, 0.25, 0.125], ["C", "8f", 0.9403, 0.25, 0.125], ["C", "16g", 0.1621, 0.679, 0.9249], ["N", "16g", 0.1418, 0.6581, 0.1743], ["H", "8f", 0.0849, 0.25, 0.125], ["H", "8f", 0.4386, 0.25, 0.125], ["H", "16g", 0.0919, 0.6141, 0.9663], ["Br", "8d", 0.2437, 0.2437, 0]], "relaxed_in": "r²SCAN+rVV10", "starting_structure": "a measured one from the Crystallography Open Database"}, "values": {"largest_longitudinal_e_C_per_m2": 0.0, "largest_longitudinal_d_pC_per_N": 0.0, "largest_shear_d_pC_per_N": null, "size_of_hydrostatic_d_pC_per_N": 0.0, "largest_longitudinal_g_mV_m_per_N": 0.0, "largest_thickness_coupling_k2_percent": 0.0, "largest_shear_thickness_coupling_k2_percent": 0.1, "largest_clamped_film_e31f_C_per_m2": 0.03, "largest_harvesting_figure_GPa": 0.02, "e_C_per_m2": {"e14": -0.03}, "d_pC_per_N": null, "elastic_constants_GPa": {"C11": 29.2, "C12": 9.7, "C13": 21.8, "C33": 56.5, "C44": 13.1, "C66": 8.2}}, "ground_state": {"method": "r²SCAN+rVV10", "program": "dft", "energy_above_hull_meV_per_atom": 223, "magnetic_order": "antiferromagnetic"}, "notes_on_the_results": {"notes": ["Strain coefficient, for a free crystal, as calculated but too unsure to count: d₁₄ = −2.1 pC/N.", "Its symmetry allows a shear response alone, and no longitudinal one. Of e₁₄, −0.01 comes from the electrons with the atoms held, and −0.02 from the atoms' shifts.", "A plate's most nearly longitudinal thickness vibration has a coupling k² of under 0.1%, however the plate is cut. A shear thickness vibration's k² is up to 0.1%, with the normal along (x, y, z) = (0.75, 0.00, 0.67). Its motion is along (x, y, z) = (0.00, 1.00, 0.00), with an e of 0.01 C/m² in size and a stiffness at zero field of 10.4 GPa. The static permittivity along that normal is 3.9.", "In a film that its substrate holds in the plane, the transverse coefficient e₃₁,f, which is the charge on its faces for a stretch in the plane, is up to 0.03 C/m² in size, with the film's normal along a. The harvesting figure e₃₁,f²/ε is under 0.1 GPa.", "The strain coefficients d are too unsure to count one by one, since together they would change by more than a quarter with C₁₁, C₂₂, … C₆₆ each 1 GPa stiffer and the vibrations stiffer by their likely error. Most of that change comes from the vibrations, the lowest of which is at 42 cm⁻¹. So stiffened, the largest shear coefficient would be 0.8 pC/N. The crystal isn't polar, so an equal pressure on all sides gives no polarisation.", "No total e here reaches 0.1 C/m², and two programs' values can differ by 0.02 C/m², so e and the figures that follow from it are rough.", "Those oversensitive figures came out as follows: the largest shear coefficient 2.1 pC/N.", "The lowest vibration at Γ, at 42 cm⁻¹, is too near zero to tell whether the crystal would distort.", "A comparison in PBEsol, with a U of 3.32 eV on Co, without dispersion forces, on the crystal relaxed again, gave no result. The electrons, or their response, did not reach self-consistency. That relaxation, and any run in PBEsol with phonons or Berry phases, count in this record's times, but not in its values."]}, "run_times": {"this_property": ["r²SCAN+rVV10 finite-difference Γ-point phonons with their ground state (46 atoms, 32 k-points, spin-polarised): 1.9 h on 16 vCPUs (AMD EPYC).", "r²SCAN+rVV10 single point with Berry-phase polarisation, 41 runs (46 atoms, spin-polarised): from 25 s to 7.7 min (both of those: 5×5×5 k-mesh) on 16 vCPUs, summing to 57 min.", "HSE06 single point (46 atoms, 9 k-points, spin-polarised): 2.6 min on 16 vCPUs (Intel Xeon).", "HSE06 DFPT permittivity and Born charges with their ground state, stopped by an error (46 atoms, 9 k-points, spin-polarised): 11 min on 32 vCPUs (Intel Xeon).", "HSE06 DFPT permittivity and Born charges with their ground state (46 atoms, 9 k-points, spin-polarised): 23 min on 32 vCPUs (Intel Xeon).", "PBEsol+U single point, 3 runs (46 atoms, spin-polarised): from 10 s (3×3×3 k-mesh) to 23 s (75 k-points) on 16 vCPUs (AMD EPYC), summing to 48 s.", "PBEsol+U search for the lowest filling of the orbitals (46 atoms, 9 k-points, spin-polarised, light settings): 75 s on 4 vCPUs (AMD EPYC).", "PBEsol+U relaxation (46 atoms, 3×3×3 k-mesh, spin-polarised, 8 steps): 30 s on 16 vCPUs (AMD EPYC).", "PBEsol+U single point with band energies, 3 runs (46 atoms, 75 k-points, spin-polarised): from 57 s (bands at 48 k-points) to 72 s (bands at 58 k-points) on 16 vCPUs (AMD EPYC), summing to 3.1 min.", "PBEsol+U DFPT Γ-point phonons, permittivity and Born charges with their ground state, with its SCF unconverged, 2 runs (46 atoms, 32 k-points, spin-polarised): 16 min to 3.5 h each on 16 vCPUs.", "Together these used 126 vCPU-hours."]}}